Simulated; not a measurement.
{"material": "amorphous Zr₆₀Bi₄₀ oxide", "nominal_atomic_percent": {"Bi": 14.29, "O": 64.29, "Zr": 21.43}, "how_its_cells_were_made": "The learned potential PET-MAD-S 1.6 cooled 6 melts of about 98 atoms (starting temperature 4000 to 4300 K) at 87 to 95 K/ps, with its pressure corrected to DFT's, to 45% of their starting temperature, and then to 300 K in a few ps. VASP, in r²SCAN+rVV10 without spin, then relaxed each glass's atoms and volume at 0 K. Springs kept the hot anions from pairing. So fast a quench leaves more disorder than a real glass has, and the composition may really crystallise or unmix.", "cell": "Number 3 of 6. One cell's values scatter about the glass's.", "atoms_in_the_cell": {"Bi": 14, "O": 63, "Zr": 21}, "structure": {"method": "A learned potential's quench, last relaxed in r²SCAN+rVV10 by our DFT code.", "cubic_cell_side_angstrom": 11.165, "positions_angstrom": {"Bi": [[0.42, 6.59, 5.16], [2.17, 1.98, 9.33], [2.65, 10.33, 4.41], [0.9, 2.43, 4.9], [10.22, 3.78, 10.71], [9.65, 7.77, 7.72], [8.24, 1.33, 9.34], [1.89, 8.93, 1.42], [3.49, 5.36, 6.79], [5.6, 3.18, 9.11], [5.13, 11.14, 0.28], [7.07, 5.66, 5.02], [2.86, 9.27, 8.64], [7.69, 1.42, 5.22]], "O": [[6.75, 7.03, 10.33], [6.33, 10.51, 9.77], [7.06, 0.24, 1.69], [11.0, 0.49, 2.91], [3.39, 6.3, 10.9], [8.95, 1.84, 6.98], [3.61, 9.44, 10.6], [10.1, 8.12, 5.23], [9.39, 5.25, 0.99], [8.6, 2.18, 2.63], [5.14, 3.34, 2.15], [5.44, 2.09, 4.62], [2.65, 3.11, 2.33], [0.02, 0.8, 0.33], [0.79, 10.77, 5.5], [1.57, 11.0, 9.21], [8.98, 3.54, 9.0], [8.06, 5.8, 7.53], [0.7, 2.09, 6.95], [10.28, 0.91, 9.03], [2.11, 5.02, 8.33], [1.07, 8.84, 3.49], [6.13, 7.46, 6.31], [0.88, 6.71, 1.18], [4.69, 7.81, 8.86], [9.36, 10.92, 5.5], [7.59, 4.69, 2.87], [9.83, 3.45, 4.95], [5.05, 5.25, 4.48], [10.73, 5.9, 9.98], [10.56, 5.45, 6.56], [6.21, 9.05, 0.7], [2.47, 11.02, 2.27], [6.31, 0.37, 6.53], [2.97, 1.48, 4.78], [3.98, 3.7, 10.18], [8.74, 2.16, 0.16], [4.03, 8.32, 1.84], [4.11, 1.62, 8.39], [7.66, 8.6, 8.22], [6.9, 4.29, 0.18], [9.65, 8.35, 9.87], [3.98, 10.51, 6.36], [4.26, 8.37, 4.68], [2.77, 1.41, 0.07], [7.38, 3.72, 5.98], [3.16, 5.63, 2.61], [6.01, 1.89, 10.9], [8.91, 10.67, 10.8], [1.39, 7.97, 9.49], [8.43, 7.83, 1.08], [6.66, 7.34, 3.02], [3.88, 3.41, 6.25], [10.79, 5.66, 3.43], [5.29, 6.06, 1.27], [1.76, 4.43, 0.32], [10.57, 9.78, 7.94], [5.22, 5.16, 8.02], [10.99, 9.22, 0.62], [0.01, 3.24, 2.13], [6.57, 9.94, 4.25], [1.93, 4.32, 4.54], [9.11, 9.94, 2.69]], "Zr": [[7.66, 9.08, 10.27], [1.29, 4.92, 2.32], [7.23, 9.36, 2.47], [10.27, 7.27, 0.35], [4.02, 3.39, 3.98], [9.15, 4.04, 7.0], [10.6, 0.44, 7.0], [4.61, 7.02, 3.2], [10.89, 10.28, 9.99], [3.89, 4.46, 0.84], [6.92, 2.67, 1.38], [4.48, 1.36, 6.31], [9.51, 3.97, 3.09], [1.48, 1.45, 1.61], [5.65, 9.39, 5.87], [7.33, 6.01, 1.24], [4.77, 7.71, 10.99], [1.64, 5.97, 9.97], [10.54, 9.91, 4.19], [6.41, 6.81, 8.24], [9.45, 0.55, 1.53]]}}, "density": {"method": "The volume that VASP's r²SCAN+rVV10 gave after the learned potential's quench.", "known_error": "It was 4% from the measured density (root mean square) in 45 oxide glasses and dense films.", "g_per_cm3": 6.98}, "thermal_conductivity": {"method": "Calculated by the harmonic theory of Allen and Feldman, in r²SCAN+rVV10 without spin, by our plane-wave PAW DFT code. That relaxed the cell's atoms again at its volume, to 0.003 eV/Å, and found its force constants by perturbation theory, at 500 eV and Γ. They were interpolated to 4×4×4 wavevectors, with the long-ranged forces of the Born charges. A mode's diffusivity sums its couplings to the others by the heat flux, and we gave that sum's delta function a Gaussian's standard deviation of 1 meV, which is four spacings of the lower half of the modes. The modes have Bose–Einstein statistics, and the structure is frozen at every temperature. Anharmonicity, the long free paths of sound waves, any electrons' heat and a film's interfaces are left out.", "known_error": "It usually reads low, and it failed its check on films. For about 55 bulk oxide glasses at room temperature, it gave a median 0.8 of the measured value, and 0.65 to 1.1 for eight in ten. About a quarter of those were measured as diffusivities, which we multiplied by our own heat capacities. For 19 oxide and nitride films the median was 0.8 too, but that range was 0.5 to 1.6, and it predicted the changes between one laboratory's films no better than assuming none. In–Zn and In–Ga–Zn oxides read 0.45 to 0.75, and no oxide of Hf or Zr could be checked. Other temperatures are nearly unchecked, and the cold values can be much lower still, as Si₃N₄'s was at 100 K.", "at_300_k_w_per_m_k": 0.757, "along_x_y_and_z_at_300_k_w_per_m_k": [0.802, 0.772, 0.698], "by_temperature_w_per_m_k": {"100 K": 0.373, "150 K": 0.524, "200 K": 0.632, "250 K": 0.706, "300 K": 0.757, "400 K": 0.818, "500 K": 0.851, "600 K": 0.87}}, "dielectric_response": {"method": "Perturbation theory in r²SCAN+rVV10 by our DFT code, on a shifted 2×2×2 mesh, with the ions' part from the harmonic modes at Γ. One soft mode can dominate that part in a cell.", "known_error": "These weren't themselves checked against measurements. In 356 oxide cells both constants were a median 2% above those of a method in VASP, whose static constant erred by about 25% against measured oxides. That one was 1.6 to 1.8 times too high for five of nine films with much La or Zr, and only 0.4 to 0.6 of the four highest measured constants, those of Nb₂O₅, SrTa₂O₆, LaLuO₃ and a bismuth borate.", "electronic_dielectric_constant": 5.07, "static_dielectric_constant": 30.6, "mean_born_charges_e": {"Bi": 4.19, "O": -2.66, "Zr": 5.18}}, "run_times": ["r²SCAN+rVV10 relaxation, perturbation theory with a field and Allen–Feldman sums in our DFT code (98 atoms): 672 s on 16 vCPUs (AMD EPYC)."]}